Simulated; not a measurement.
{"formula": "Ba2YInSe5", "space_group": "Cmc2_1", "property": "relaxed structure and ground state", "method": {"name": "B3LYP", "program": "dft", "in_general": "The crystal is relaxed with density functional theory in a plane-wave PAW code, using B3LYP, a hybrid functional that was fitted to molecules, with a fifth of exact exchange, with spin. DFT starts from a learned potential's guess (PET-MAD or PET-OMat) where that lies near the starting structure, and from the starting structure too where the guess goes far. A few collinear magnetic orders are tried wherever a moment survives, and the relaxation keeps the starting symmetry unless such an order lowers it. All this is at 0 K, for perfectly ordered crystals, without zero-point energy, spin–orbit coupling, a Hubbard U or long-range dispersion forces. Here r²SCAN relaxes each crystal first and searches its magnetic orders. B3LYP then relaxes it again on a coarser k-mesh, and its energy is corrected to the usual mesh by the change that r²SCAN shows between the two. In HSE06, where we tested it, that leaves an error of about 2 meV per atom in an insulator, and up to 20 in a metal. Where both functionals give a crystal no moments and a gap of over 0.15 eV, and r²SCAN shows that the coarser mesh displaces its structure, that is corrected in the same way."}, "values": {"volume_Å3_per_atom": 32.2, "density_g_per_cm3": 5.0, "formation_energy_eV_per_atom": -1.909, "band_gap_eV": 2.39, "least_direct_gap_eV": 2.39, "magnetic_order": "none"}, "structure": {"cell": {"a": 4.339, "b": 19.446, "c": 13.738}, "sites": [["Ba", "4a", 0, 0.1173, 0], ["Ba", "4a", 0, 0.132, 0.3623], ["Y", "4a", 0, 0.2106, 0.6559], ["In", "4a", 0, 0.4438, 0.243], ["Se", "4a", 0, 0.0517, 0.6322], ["Se", "4a", 0, 0.2899, 0.0181], ["Se", "4a", 0, 0.312, 0.3021], ["Se", "4a", 0, 0.3528, 0.6767], ["Se", "4a", 0, 0.4967, 0.908]], "relaxed_in": "B3LYP", "starting_structure": "a measured one from the Crystallography Open Database", "before_relaxation": {"space_group": "Cmc2_1", "cell": {"a": 4.252, "b": 18.74, "c": 13.271}, "sites": [["Ba", "4a", 0, 0.1171, 0], ["Ba", "4a", 0, 0.1325, 0.3682], ["Y", "4a", 0, 0.211, 0.6635], ["In", "4a", 0, 0.4481, 0.2447], ["Se", "4a", 0, 0.0502, 0.6319], ["Se", "4a", 0, 0.291, 0.0235], ["Se", "4a", 0, 0.313, 0.3119], ["Se", "4a", 0, 0.357, 0.6816], ["Se", "4a", 0, 0.4951, 0.9156]]}}, "measured": ["Measured at 153 K: a = 4.252 Å, b = 18.740 Å and c = 13.271 Å (Yin et al., Inorganic Chemistry, 2012; COD 4329518). The relaxed volume is 9.6% larger. In the measured cell, the relaxed fractional coordinates put every atom within 0.09 Å of its measured place."], "notes_on_the_results": {"notes": ["Relaxed Ba₂YInSe₅: space group Cmc2_1, 18 atoms in the primitive cell, 32.20 Å³ per atom, 5.00 g/cm³", "Neighbours: Ba1 and Ba2 have 8 Se at 3.31 to 4.02 Å [more Se from 4.77 Å]. Y has 6 Se at 2.78 to 3.11 Å [YSe₆ octahedron, uneven bonds, angles 84 to 98°]. In has 4 Se (1 at 2.55, 2 at 2.65 and 1 at 2.69 Å) [InSe₄, with angles of 99, 102, 110 and 120°]. Se1 has 2 In at 2.65 Å (110° apart), 1 Y at 3.11 Å and 2 Ba at 3.75 and 4.02 Å. Se2 has 2 Y at 2.88 Å (98° apart) and 3 Ba (1 at 3.37 and 2 at 3.40 Å). Se3 has 1 In at 2.69 Å, 2 Y at 2.99 Å and 3 Ba (1 at 3.60 and 2 at 3.74 Å). Se4 has 1 Y at 2.78 Å and 4 Ba (2 at 3.31 and 2 at 3.36 Å). Se5 has 1 In at 2.55 Å and 4 Ba (2 at 3.37 and 2 at 3.44 Å). The shortest Y–In distance is 3.89 Å.", "Formation energy: −1.909 eV per atom, from bcc Ba (space group Im-3m), hcp Y (space group P6_3/mmc, antiferromagnetic in the lowest state that our search found in B3LYP, unlike the real metal), tetragonal In (space group I4/mmm) and trigonal Se (space group P3_121).", "Magnetism: no moments.", "r²SCAN had relaxed the crystal to 30.42 Å³ per atom.", "Band gap (B3LYP): 2.39 eV, direct, at Γ. On this structure r²SCAN's gap is 1.66 eV, and direct."]}, "run_times": {"this_calculation": ["r²SCAN single point, 4 runs (18 atoms): from 19 s (10 k-points) to 58 s (80 k-points) on 4 vCPUs (AMD EPYC), summing to 3.2 min.", "r²SCAN relaxation (18 atoms, 20 k-points, 6 steps): 21 s on 16 vCPUs (AMD EPYC).", "B3LYP relaxation (18 atoms, 10 k-points, 7 steps): 1.8 min on 16 vCPUs (Intel Xeon).", "r²SCAN single point with band energies (18 atoms, 20 k-points, bands at 54 k-points): 32 s on 16 vCPUs (AMD EPYC).", "r²SCAN single point with band energies (18 atoms, 20 k-points, bands at 5 k-points): 45 s on 4 vCPUs (AMD EPYC).", "B3LYP single point (18 atoms, 20 k-points): 65 s on 32 vCPUs (AMD EPYC).", "Together these used 93 vCPU-minutes."]}}